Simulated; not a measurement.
{"formula": "NbIr", "space_group": "P4/mmm", "property": "the elastic constants, and the bulk, shear and Young's moduli, in HSE06+D3", "method": {"name": "small strains in HSE06, starting from the crystal as relaxed in HSE06+D3", "program": "dft", "run_in": "HSE06+D3", "as_run": ["The DFT code strained the relaxed crystal in HSE06+D3. Its stresses are corrected for a coarse k-mesh by runs of r²SCAN+rVV10. r²SCAN has next to no gap there, so that correction is rough."], "in_general": "The crystal is relaxed in HSE06, with D3 dispersion if its ground state is in HSE06+D3 or has layers, chains or molecules, and strained slightly along each independent direction, in its magnetic order. Each cell's atoms are relaxed on a coarse k-mesh, and r²SCAN's change of stress on a fine one corrects for that, except in magnetic, correlated or nearly gapless insulators. The moduli are Hill's means at 0 K. The DFT code relaxes the crystal and each strained cell's atoms, and gives the stresses. Our own scripts combine them and fit the constants.", "caveats": ["Those differ slightly, which adds to the error of any difference between the runs, and can by itself fail a check."]}, "caution": "Some of these results are doubtful; see the notes after them.", "structure": {"cell": {"a": 2.809, "c": 3.815}, "sites": [["Nb", "1a", 0, 0, 0], ["Ir", "1d", 0.5, 0.5, 0.5]], "relaxed_in": "HSE06+D3", "starting_structure": "a measured one from the Crystallography Open Database"}, "values": {"bulk_modulus_in_HSE06+D3_in_GPa": 317, "shear_modulus_in_HSE06+D3_in_GPa": 131, "Young's_modulus_in_HSE06+D3_in_GPa": 344}, "notes_on_the_results": {"notes": ["The DFT code strained the relaxed crystal in HSE06+D3. Its stresses are corrected for a coarse k-mesh by runs of r²SCAN+rVV10. r²SCAN has next to no gap there, so that correction is rough.", "Elastic constants in GPa (atoms relaxed under strains of about 2%, x along a and y in the plane of a and b): C₁₁ = 532, C₁₂ = 177, C₁₃ = 219, C₃₃ = 563, C₄₄ = 162, C₆₆ = 55.2.", "A polycrystal, by Hill's mean: bulk modulus 317 GPa, shear modulus 131 GPa, Young's modulus 344 GPa, Poisson's ratio 0.32.", "With 1,944 k-points on the coarse mesh in place of 1,372, the bulk and shear moduli are 317 and 133 GPa, and single strains' stiffnesses move by up to 6%.", "Held at the hybrid's lattice and not its own, and with its atoms relaxed, r²SCAN+rVV10 gives a bulk modulus of 340 GPa and a shear modulus of 132 GPa."], "on_the_method": {"caveats": ["With 1,944 k-points on the coarse mesh in place of 1,372, the bulk and shear moduli are 317 and 133 GPa, and single strains' stiffnesses move by up to 6%."]}}, "run_times": {"this_calculation": ["r²SCAN+rVV10 relaxation in a fixed cell for the elastic constants, 5 runs (2 atoms, 17,661 k-points, 1 step): 5 to 72 s each on 16 vCPUs, summing to 1.9 min.", "HSE06+D3 relaxation in a fixed cell for the elastic constants, 4 runs (2 atoms, 1,372 k-points, 1 step): 53 to 88 s each on 16 vCPUs (AMD EPYC), summing to 4.7 min.", "r²SCAN+rVV10 single point for the elastic constants, 8 runs (2 atoms): from 8 s (1,372 k-points) to 13 s (1,944 k-points) on 4 vCPUs (Intel Xeon), summing to 79 s.", "r²SCAN+rVV10 single point for the elastic constants, 4 runs (2 atoms, 17,661 k-points): 6 to 41 s each on 16 vCPUs (AMD EPYC), summing to 64 s.", "HSE06+D3 single point for the elastic constants, 4 runs (2 atoms, 1,944 k-points): 87 s to 2.8 min each on 16 vCPUs, summing to 7.3 min.", "Together these used 4.1 vCPU-hours."]}}